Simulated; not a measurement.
{"formula": "Na3BP2", "space_group": "P2_1/c", "property": "Bader charges", "method": {"name": "r²SCAN, with Bader's analysis of the density", "program": "our DFT code", "known_error": "In our tests on over 100 crystals, our DFT code's and VASP's mean charges of an element differed by 0.01 e in the median, and by about 0.3 e at most, in perchlorates, where our DFT code's match a calculation with all the electrons."}, "notes": ["A Bader charge is not an oxidation state: in a salt it's usually smaller, and in an alloy it also counts how the atoms share the space.", "Our own script averages the atoms' charges, and gives any maximum of the density on a bond between two like atoms of a non-metal or metalloid to those atoms.", "The remaining notes are on the crystal's structure and ground state.", "The gap in r²SCAN is typically 20 to 30% too narrow, by our tests."], "structure": {"cell": {"a": 6.97, "b": 9.227, "c": 9.112, "beta": 110.91}, "sites": [["Na", "4e", 0.2226, 0.0258, 0.3898], ["Na", "4e", 0.2417, 0.0676, 0.9761], ["Na", "4e", 0.2628, 0.7144, 0.1823], ["B", "4e", 0.226, 0.1715, 0.6821], ["P", "4e", 0.002, 0.7241, 0.3644], ["P", "4e", 0.4475, 0.0605, 0.732]], "relaxed_in": "r²SCAN", "starting_structure": "a measured one from the Crystallography Open Database"}, "values": {"mean_charges_e": {"Na": 0.84, "B": -1.12, "P": -0.7}, "mean_basin_volumes_Å3": {"Na": 10.6, "B": 22.3, "P": 41.4}}, "ground_state": {"method": "r²SCAN", "program": "our DFT code", "energy_above_hull_meV_per_atom": 6, "magnetic_order": "none"}, "notes_on_the_results": {"notes": ["The remaining notes are on the crystal's structure and ground state.", "An estimate puts this formula's other structure higher. It rests on a stored DFT result in our DFT code's r²SCAN+rVV10, shifted by a fit to the scale of our DFT code's r²SCAN. Only the shift depends on a structure that a learned potential relaxed."]}, "run_times": {"this_property": ["Our DFT code, r²SCAN single point with Bader charges (24 atoms, 72 k-points): 15 s on 16 vCPUs (AMD EPYC)."]}}